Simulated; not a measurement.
{"formula": "SrThAs2", "space_group": "R-3m", "property": "orbital make-up of the electronic states", "method": {"name": "r²SCAN+rVV10, with Löwdin's projections of the states", "program": "our DFT code", "known_error": "In our tests on 61 crystals, our DFT code and VASP agreed within 0.05 eV on a centre and 1 point on a share nine times in ten, but another choice of orbitals often changes a share by 10 to 60% of itself, and typically moves a centre by 0.1 eV, or by 0.3 for an early metal's d and 0.7 for a metal's p."}, "notes": ["Our DFT code projects the states on free atoms' orbitals, made orthogonal by Löwdin's method, and our own script averages over energy, so counts and shares are approximate.", "A shell's centre is the mean energy of the middle 80% of its filled states, over all its element's atoms, and its marks are the means around their 10% and 90% points. Its count includes its share of the bonds, so a formally empty shell has one too.", "Energies are from the valence-band top, and states are counted down to −12 eV, or −17 for Th 6d, As 4s and As 4p. A shell may have gaps between its marks, so its centre is a mean and needn't be a level. Weight in a distant band can pull a mark far out, and the centre too.", "The shares of the highest filled and the lowest empty state are means over any states that are degenerate with them. Those within 0.3 eV can differ, since a flatter band nearby can outweigh that state.", "In reality the 5f states of Th are much changed by spin–orbit coupling and by correlation, which are left out, so their figures are only a rough guide.", "The rest of the states lies in shells that aren't named, such as most elements' outer s, or in no orbital, as between the atoms. Most metals' empty p shells aren't projected on, so their neighbours' counts and shares take in part of that weight.", "The empty d shell of Sr is projected on for the shares, and not for the counts.", "The d shells of Sr and Th are wide enough to take in part of the neighbours' states, so their weight in the filled states can be too high.", "The f shell of Th is empty in the free atom, so its count is mixed in from other states, and its weight in the filled states depends much on the projection.", "r²SCAN puts the empty f levels of Th too low, so their share of the lowest empty states can be too high.", "These states are calculated without spin–orbit coupling, which would split Th 5f and Th 6d.", "The remaining notes are on the crystal's structure and ground state.", "With spin–orbit coupling a gap in r²SCAN+rVV10 is usually too narrow, so it needn't be nearer the real one than the gap without."], "caution": "The crystal's structure or ground state is in some doubt; see the notes after the results.", "values": {"filled_shells": {"Th 6d": {"electrons_per_atom": 2.4, "centre_eV": null, "lower_mark_eV": null, "upper_mark_eV": -1.0}, "Th 5f": {"electrons_per_atom": 0.5, "centre_eV": -0.9, "lower_mark_eV": -3.9, "upper_mark_eV": -0.3}, "As 4s": {"electrons_per_atom": 1.6, "centre_eV": -9.41, "lower_mark_eV": -9.8, "upper_mark_eV": -8.6}, "As 4p": {"electrons_per_atom": 4.2, "centre_eV": -1.4, "lower_mark_eV": -2.6, "upper_mark_eV": -0.5}}, "shares_within_0.3_eV_of_the_valence_band_top_percent": {"As 4p": 69, "Th 5f": 19, "Sr 4d": 5, "Th 6d": 4, "the rest": 2}, "shares_within_0.3_eV_of_the_conduction_band_bottom_percent": {"Th 6d": 49, "Sr 4d": 35, "As 4p": 8, "Th 5f": 4, "the rest": 3}, "shares_of_the_highest_filled_state_percent": {"As 4p": 73, "Th 5f": 26, "the rest": 2}, "shares_of_the_lowest_empty_state_percent": {"Th 6d": 54, "Sr 4d": 40, "As 4p": 4, "the rest": 2}}, "structure": {"cell": {"a": 4.347, "c": 21.483}, "sites": [["Sr", "3a", 0, 0, 0], ["Th", "3b", 0, 0, 0.5], ["As", "6c", 0, 0, 0.2425]], "relaxed_in": "r²SCAN+rVV10", "starting_structure": "a calculated one from the Alexandria database"}, "ground_state": {"method": "r²SCAN+rVV10", "program": "our DFT code", "energy_above_hull_meV_per_atom": 0, "magnetic_order": "none"}, "notes_on_the_results": {"notes": ["Part of Th 6d lies far down, among the s bands, which pull its lower mark down to −8.9 eV, and can pull its centre too, which comes out at −2.44 eV, so neither is given as a value.", "The remaining notes are on the crystal's structure and ground state.", "At its size, the gap in r²SCAN+rVV10 is typically 20 to 40% too narrow, by our tests, and can be under half the real one."]}, "run_times": {"this_property": ["Our DFT code, r²SCAN+rVV10 single point with density of states, 2 runs (4 atoms, 8×8×8 k-mesh, 15×15×15 k-mesh for the density of states): 9 s each on 16 vCPUs (AMD EPYC).", "Of these, the runs added for the analysis of the shells (methods run: r²SCAN+rVV10) used 2.4 vCPU-minutes.", "Of these, the runs added for the analysis of the band edges (methods run: r²SCAN+rVV10) used 2.4 vCPU-minutes.", "A calculation may also rest on runs that weren't added for it."]}}